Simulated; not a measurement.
{"material": "Pm-3m FeNi₃(110) on P-3m1 ZrTe₂(0001)", "family": "joints between two conductors", "design": {"substrate": "ZrTe2", "film": "FeNi3", "fit": 1}, "method": "One abrupt interface between two stoichiometric slabs in vacuum, at 0 K, with the film strained to the substrate. Indices are on the axes of each space group's standard setting. Each crystal was relaxed beforehand in r²SCAN+rVV10 in VASP. The learned potential PET-MAD ranked its faces and endings, and with D3 chose the arrangement, and but for magnetic metals and some other magnets set the film's thinning and inner displacements and each slab's far face, which DFT holds as they are. r²SCAN+rVV10 in our DFT code (PAW, 480 eV, dipole correction) relaxed up to 6 Å on each side of the interface, and the same atoms of each slab alone, for up to three pairs of endings. The values are those of the pair with the highest work of separation less the cost of its two cuts, which is the potential's less what the bare slabs gain in DFT.", "check_against_measurements": {"summary": "The works were compared with published values for 30 pairs. The 6 pairs of solid elements, whose values rest on estimated surface energies, were 0.27 J/m² off (root mean square), but the 24 of a metal on a carbide, nitride or boride, mostly measured as liquid drops and then raised by 28% (the median by which the solid metals' calculated surface energies exceed their liquids' measured surface tensions), were 1.3 J/m² too high on average, and their differences hardly beat predicting none (1.15 against 1.26 J/m²). The work functions of 41 faces, nearly all of elements, were 0.31 eV off, and 0.11 eV too low on average. Works between other compounds, and the distance, are unchecked. About a fifth of the library was added after this comparison: most of its magnets, ordered alloys and semimetals, every crystal of over 24 atoms, and those with Pr, Nd or a noble gas.", "properties": {"work of separation": {"bar": "missed, with an error in a change of 1.18 J/m², against a bar of 0.45 and 1.44 for predicting no change", "least_change_taken_as_resolved": "1.45 J/m²"}, "contact potential": {"bar": "missed, with an error in a change of 0.41 eV, against a bar of 0.30 and 0.82 for predicting no change", "least_change_taken_as_resolved": "0.45 eV"}}}, "warnings": ["Nothing tests how far the two crystals would react in time, or whether this interface could be grown. Other faces, endings or oxygen contents can give very different values."], "caution": "Some of these results are doubtful; see the notes after them.", "substrate": {"formula": "ZrTe2", "space_group": "P-3m1", "lattice_lengths_A": [3.989, 3.989, 6.779], "face": "(0001)", "cells_in_the_ending": 1, "outer_planes_before_relaxing": "Te, Zr at 1.8 Å", "on_the_relaxed_bare_face": "each element's outermost atom lies at a depth of 0.0 Å for Te and 1.8 Å for Zr", "bare_work_function_eV": 5.02}, "film": {"formula": "FeNi3", "space_group": "Pm-3m", "lattice_lengths_A": [3.505, 3.505, 3.505], "face": "(110)", "cells_in_the_ending": 1, "outer_planes_before_relaxing": "Ni₂, FeNi at 1.2 Å, Ni₂ at 2.5 Å", "on_the_relaxed_bare_face": "each element's outermost atom lies at a depth of 0.0 Å for Ni and 1.1 Å for Fe", "note": "The lattice lengths are the unstrained crystal's, and the bare levels the strained film's.", "bare_work_function_eV": 4.43}, "fit": "4 cells of FeNi₃(110) on 5 of ZrTe₂(0001), with [001] along [1-100], in 68.9 Å² and 110 atoms; the film is strained by +0.6% and −1.4% in the plane and +0.5% along its normal", "values": {"work_of_separation_J_per_m2": 1.72, "shortest_distance_across_A": 2.5, "contact_potential_eV": -0.59}, "standard_errors": {}, "definitions": {"work_of_separation_J_per_m2": "The energy to part the interface into two relaxed slabs, with the film still strained.", "shortest_distance_across_A": "The shortest distance between an atom of the substrate and one of the film.", "contact_potential_eV": "The film's work function less the substrate's, on the bare faces that join."}, "search": ["the learned potential PET-MAD, with D3's dispersion, relaxed 32 placings of 2 pairs of endings, and has a work of separation of 1.96 J/m² for this one", "ZrTe₂ ends, before relaxing and in one cell of its face, in Te, Zr at 1.8 Å", "FeNi₃ ends, before relaxing and in one cell of its face, in Ni₂, FeNi at 1.2 Å, Ni₂ at 2.5 Å", "the potential has no spin, and was given Cr in place of Fe", "in the search, ferromagnetic FeNi₃ kept its bulk's structure throughout"], "other_endings": ["in the same DFT with FeNi₃ ending in FeNi, Ni₂ at 1.2 Å, FeNi at 2.5 Å, which ranks 0.33 J/m² behind: contact potential −0.88 eV and work of separation 1.37 J/m², with a bare work function of 4.13 eV for FeNi₃ and Ni–Te nearest across (its joined cell's furthest atom, of Te, moved 0.40 Å)"], "bonding": "shortest distance across 2.50 Å (Ni–Te, the film's atom first); contacts within 1.17 times their covalent radii and 0.7 Å of both atoms' shortest: Ni–Te 24.7 per nm² at 2.50–2.95 Å, Fe–Te 2.9 per nm² at 2.88–2.89 Å", "structure": {"cell_A": [[0.0, 6.908, 0.0], [-9.971, -3.454, 0.0], [0.0, 0.0, 38.4]], "symbols": "Te Zr Te Te Zr Te Te Zr Te Te Zr Te Te Zr Te Te Zr Te Te Zr Te Te Zr Te Te Zr Te Te Zr Te Fe Ni Ni Ni Fe Ni Ni Ni Fe Ni Ni Ni Fe Ni Ni Ni Fe Ni Ni Ni Fe Ni Ni Ni Fe Ni Ni Ni Fe Ni Ni Ni Fe Ni Ni Ni Fe Ni Ni Ni Fe Ni Ni Ni Fe Ni Ni Ni Fe Ni Ni Ni Fe Ni Ni Ni Fe Ni Ni Ni Fe Ni Ni Ni Fe Ni Ni Ni Fe Ni Ni Ni Fe Ni Ni Ni Fe Ni Ni Ni", "substrate_atoms": 30, "positions_from_the_learned_potential_A": [[-5.99, 1.15, 7.62], [-7.99, -0.02, 9.39], [-7.99, 2.3, 11.15], [-5.93, 1.18, 14.39], [-7.98, 0.0, 16.01], [-8.01, 2.31, 17.81], [-2.0, 1.15, 7.62], [-4.0, -0.02, 9.39], [-4.0, 2.3, 11.15], [-2.07, 1.19, 14.4], [-3.99, 0.04, 16.23], [-4.01, 2.34, 18.03], [-3.99, 4.6, 7.62], [-6.0, 3.44, 9.39], [-5.99, -1.16, 11.15], [-4.0, 4.69, 14.4], [-5.93, 3.49, 16.12], [-6.11, -1.12, 17.97], [-7.98, -2.31, 7.62], [-0.01, 6.89, 9.39], [-0.01, 2.3, 11.15], [-7.95, -2.32, 14.34], [-0.03, -0.0, 16.02], [-9.96, -1.15, 17.81], [-0.01, 4.6, 7.62], [-2.01, 3.44, 9.39], [-2.01, 5.75, 11.15], [-0.06, 4.59, 14.34], [-2.08, 3.5, 16.14], [-1.89, 5.79, 17.98], [-6.51, 2.28, 30.78], [-4.02, 2.28, 30.78], [-5.26, 0.55, 29.54], [-7.75, 0.55, 29.54], [-9.0, 2.28, 28.29], [-6.51, 2.28, 28.29], [-7.75, 0.55, 27.05], [-5.26, 0.55, 27.05], [-6.51, 2.28, 25.8], [-9.0, 2.28, 25.8], [-5.26, 0.55, 24.56], [-7.75, 0.55, 24.56], [-9.0, 2.28, 23.31], [-6.51, 2.28, 23.31], [-7.75, 0.55, 22.07], [-5.26, 0.55, 22.07], [-6.51, 2.28, 20.82], [-9.0, 2.28, 20.82], [-5.26, 0.55, 19.58], [-7.75, 0.55, 19.58], [-1.52, 2.28, 30.78], [-9.0, -1.18, 30.78], [-0.28, 0.55, 29.54], [-2.77, 0.55, 29.54], [-4.02, 2.28, 28.29], [-1.52, 2.28, 28.29], [-2.77, 0.55, 27.05], [-0.28, 0.55, 27.05], [-1.52, 2.28, 25.8], [-4.02, 2.28, 25.8], [-0.28, 0.55, 24.56], [-2.77, 0.55, 24.56], [-4.02, 2.28, 23.31], [-1.52, 2.28, 23.31], [-2.77, 0.55, 22.07], [-0.28, 0.55, 22.07], [-1.52, 2.28, 20.82], [-4.02, 2.28, 20.82], [-0.28, 0.55, 19.58], [-2.77, 0.55, 19.58], [-6.51, -1.18, 30.78], [-4.02, -1.18, 30.78], [-5.26, 4.01, 29.54], [-7.75, 4.01, 29.54], [-9.0, -1.18, 28.29], [-6.51, -1.18, 28.29], [-7.75, 4.01, 27.05], [-5.26, 4.01, 27.05], [-6.51, -1.18, 25.8], [-9.0, -1.18, 25.8], [-5.26, 4.01, 24.56], [-7.75, 4.01, 24.56], [-9.0, -1.18, 23.31], [-6.51, -1.18, 23.31], [-7.75, 4.01, 22.07], [-5.26, 4.01, 22.07], [-6.51, -1.18, 20.82], [-9.0, -1.18, 20.82], [-5.26, 4.01, 19.58], [-7.75, 4.01, 19.58], [-1.52, 5.73, 30.78], [-9.0, 2.28, 30.78], [-0.28, 4.01, 29.54], [-2.77, 4.01, 29.54], [-4.02, -1.18, 28.29], [-1.52, 5.73, 28.29], [-2.77, 4.01, 27.05], [-0.28, 4.01, 27.05], [-1.52, 5.73, 25.8], [-4.02, -1.18, 25.8], [-0.28, 4.01, 24.56], [-2.77, 4.01, 24.56], [-4.02, -1.18, 23.31], [-1.52, 5.73, 23.31], [-2.77, 4.01, 22.07], [-0.28, 4.01, 22.07], [-1.52, 5.73, 20.82], [-4.02, -1.18, 20.82], [-0.28, 4.01, 19.58], [-2.77, 4.01, 19.58]], "relaxed_positions_A": [[-5.99, 1.15, 7.62], [-7.99, -0.02, 9.39], [-7.99, 2.3, 11.15], [-5.94, 1.19, 14.37], [-8.0, 0.02, 16.01], [-8.01, 2.33, 17.82], [-2.0, 1.15, 7.62], [-4.0, -0.02, 9.39], [-4.0, 2.3, 11.15], [-2.07, 1.2, 14.38], [-4.0, 0.07, 16.21], [-4.01, 2.37, 18.04], [-3.99, 4.6, 7.62], [-6.0, 3.44, 9.39], [-5.99, -1.16, 11.15], [-4.0, 4.69, 14.39], [-5.97, 3.5, 16.11], [-6.1, -1.1, 17.97], [-7.98, -2.31, 7.62], [-0.01, 6.89, 9.39], [-0.01, 2.3, 11.15], [-7.96, -2.28, 14.31], [-0.01, 0.02, 16.01], [-9.96, -1.13, 17.83], [-0.01, 4.6, 7.62], [-2.01, 3.44, 9.39], [-2.01, 5.75, 11.15], [-0.05, 4.63, 14.31], [-2.04, 3.5, 16.12], [-1.9, 5.81, 17.98], [-6.51, 2.27, 30.77], [-4.02, 2.27, 30.77], [-5.26, 0.55, 29.53], [-7.75, 0.55, 29.53], [-9.0, 2.27, 28.28], [-6.51, 2.27, 28.28], [-7.75, 0.55, 27.04], [-5.26, 0.55, 27.04], [-6.51, 2.27, 25.79], [-9.0, 2.27, 25.79], [-5.26, 0.55, 24.55], [-7.75, 0.55, 24.55], [-9.0, 2.27, 23.3], [-6.51, 2.27, 23.3], [-7.76, 0.53, 22.05], [-5.26, 0.55, 22.07], [-6.52, 2.25, 20.8], [-8.98, 2.26, 20.84], [-5.21, 0.55, 19.62], [-7.77, 0.49, 19.53], [-1.52, 2.27, 30.77], [-9.0, -1.18, 30.77], [-0.28, 0.55, 29.53], [-2.77, 0.55, 29.53], [-4.02, 2.27, 28.28], [-1.52, 2.27, 28.28], [-2.77, 0.55, 27.04], [-0.28, 0.55, 27.04], [-1.52, 2.27, 25.79], [-4.02, 2.27, 25.79], [-0.28, 0.55, 24.55], [-2.77, 0.55, 24.55], [-4.01, 2.28, 23.31], [-1.52, 2.27, 23.3], [-2.77, 0.55, 22.07], [-0.27, 0.54, 22.05], [-1.51, 2.25, 20.79], [-4.01, 2.29, 20.85], [-0.25, 0.49, 19.53], [-2.82, 0.55, 19.61], [-6.51, -1.18, 30.77], [-4.02, -1.18, 30.77], [-5.26, 4.0, 29.53], [-7.75, 4.0, 29.53], [-9.0, -1.18, 28.28], [-6.51, -1.18, 28.28], [-7.75, 4.0, 27.04], [-5.26, 4.0, 27.04], [-6.51, -1.18, 25.79], [-9.0, -1.18, 25.79], [-5.26, 4.0, 24.55], [-7.75, 4.0, 24.55], [-9.0, -1.18, 23.3], [-6.5, -1.18, 23.31], [-7.76, 4.0, 22.08], [-5.27, 3.99, 22.06], [-6.5, -1.17, 20.84], [-9.02, -1.19, 20.83], [-5.27, 3.99, 19.59], [-7.74, 4.01, 19.65], [-1.52, 5.73, 30.77], [-9.0, 2.27, 30.77], [-0.28, 4.0, 29.53], [-2.77, 4.0, 29.53], [-4.02, -1.18, 28.28], [-1.52, 5.73, 28.28], [-2.77, 4.0, 27.04], [-0.28, 4.0, 27.04], [-1.52, 5.73, 25.79], [-4.02, -1.18, 25.79], [-0.28, 4.0, 24.55], [-2.77, 4.0, 24.55], [-4.02, -1.19, 23.3], [-1.53, 5.73, 23.31], [-2.76, 3.99, 22.06], [-0.27, 4.0, 22.08], [-1.53, 5.74, 20.84], [-4.01, -1.21, 20.87], [-0.29, 4.01, 19.65], [-2.76, 4.0, 19.59]], "largest_force_eV_per_A": 0.028}, "notes_on_the_results": {"warnings": ["ZrTe₂ has few states at its Fermi level, which its faces, strain or doping can therefore move, and it's calculated without spin–orbit coupling."]}, "run_times": ["structure search with the learned potential PET-MAD and D3 (110 atoms): 104 s on 16 vCPUs (AMD EPYC).", "r²SCAN+rVV10 relaxation of a slab in our DFT code, 5 runs (30 to 110 atoms): 21 to 2,099 s each on 16 vCPUs (AMD EPYC).", "r²SCAN+rVV10 single point of a slab in our DFT code, 3 runs (80 to 110 atoms): 198 to 647 s each on 60 vCPUs (AMD EPYC).", "r²SCAN+rVV10 single point of a slab in our DFT code, 2 runs (30 to 80 atoms): 18 to 320 s each on 16 vCPUs (AMD EPYC, Intel Xeon).", "r²SCAN+rVV10 single point of a slab in our DFT code, with no result as it stopped with an error, 2 runs: 168 to 176 s each on 16 vCPUs (Intel Xeon)."]}